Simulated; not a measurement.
{"formula": "Na2HfCl6", "space_group": "R-3", "property": "lattice thermal conductivity", "of": {"temperature_K": 300}, "method": {"name": "the phonons' Boltzmann equation with three-phonon, four-phonon and isotope scattering, and wave-like tunnelling between branches, on forces from r²SCAN+rVV10", "program": "The DFT code, phono3py 4.13 and FourPhonon 1.3, with our own scripts for the force constants", "known_error": "In our test of r²SCAN+rVV10 near 300 K on 14 crystals of layers or chains, and none of molecules, it was typically a factor of 1.4 from the measured value, and mostly too high."}, "notes": ["The crystal is taken as perfectly ordered, and any mixing of its elements on one kind of site, as in a solid solution, would usually lower the conductivity, and greatly if their masses differ widely.", "The conductivity is a mean over directions, for the perfect lattice as it is at 0 K, whether or not that survives to this temperature.", "The force constants were fitted to the forces in 158 randomly displaced supercells, with Born charges found by perturbation theory with r²SCAN.", "Across weak bonds the value is the least sure: in three layered crystals, other random supercells moved it by 11 to 24%, and the ratio of the best direction to the worst by up to 37%.", "The strongest bonds set the cubic forces' share, which says little of a loosely held atom.", "The carriers' medians are weighted by the heat that each mode carries, and that of the free path needn't be the product of the other two. These medians follow whichever modes still carry the heat, so more scattering can raise them.", "The carriers' speed along a direction is only its part that way, and the figures that name no direction are of the mean.", "Branches are counted from the lowest at each wavevector.", "The phonons' mesh has 1,089 wavevectors, and a listed mode's share of the heat is that of all its equivalent wavevectors together. The modes nearest Γ also stand for the longer waves that the mesh misses, so their shares, and those of the lowest frequencies, depend on the mesh. The four-phonon rates are sampled at random, so the lifetime and share of a mode that is scattered mostly that way can be far off.", "Tunnelling between branches is in the conductivity, and is left out of the shares of the heat and of the medians.", "Wavevectors q are in the reciprocal axes of the conventional cell.", "The values leave out spin–orbit coupling.", "The remaining notes are on the crystal's structure and ground state.", "The gap of a halide in r²SCAN+rVV10 is typically 25 to 35% too narrow, by our tests."], "caution": "Some of these results are doubtful; see the notes after them.", "values": {"conductivity_W_per_m_K": 1.1, "conductivity_by_axis_W_per_m_K": {"a": 1.4, "b": 1.4, "c": 0.48}, "isotopically_pure_conductivity_W_per_m_K": 1.1, "conductivity_in_100_nm_grains_W_per_m_K": 0.95, "conductivity_by_axis_within_one_100_nm_grain_W_per_m_K": {"a": 1.2, "b": 1.2, "c": 0.41}, "frequency_below_which_heat_is_carried_in_100_nm_grains_cm-1": {"50%": 37, "90%": 155}, "percent_of_heat_by_the_lowest_three_branches_in_100_nm_grains": 62, "lattice_thermal_diffusivity_mm2_per_s": 0.7, "isochoric_heat_capacity_MJ_per_m3_K": 1.54, "heat_carriers": {"median_free_path_nm": 7.8, "median_speed_km_per_s": 1.5, "median_lifetime_ps": 5.8, "percent_of_heat_capacity_that_carries_half_the_heat": 2.3}, "heat_carriers_along_the_best_direction": {"median_speed_km_per_s": 1.2, "median_lifetime_ps": 4.8, "percent_of_heat_capacity_that_carries_half_the_heat": 1.9}, "heat_carriers_along_the_worst_direction": {"median_speed_km_per_s": 1.0, "median_lifetime_ps": 9.4, "percent_of_heat_capacity_that_carries_half_the_heat": 0.46}, "frequency_below_which_heat_is_carried_cm-1": {"50%": 34, "90%": 142}, "percent_of_heat_by_frequency_cm-1": {"0 to 20": 22, "20 to 40": 37, "40 to 60": 12, "60 to 80": 4, "80 to 100": 4, "100 to 120": 6, "120 to 140": 5, "140 to 160": 3, "160 to 180": 2, "180 to 200": 1, "over 200": 5}, "percent_of_heat_by_branch": {"1": 22, "2": 24, "3": 20, "4": 5, "5": 3, "6": 4, "7 to 27": 22}, "modes_that_carry_the_most_heat": [{"branch": 3, "at": "q = (1/11, 0, 0)", "equivalent_wavevectors": 6, "frequency_cm-1": 18, "speed_km_per_s": 3.3, "lifetime_ps": 23, "percent_of_heat": 4.6}, {"branch": 2, "at": "q = (1/11, 0, 0)", "equivalent_wavevectors": 6, "frequency_cm-1": 11, "speed_km_per_s": 2.0, "lifetime_ps": 36, "percent_of_heat": 2.7}, {"branch": 3, "at": "q = (1/11, 0, 1/3)", "equivalent_wavevectors": 6, "frequency_cm-1": 21, "speed_km_per_s": 2.8, "lifetime_ps": 14, "percent_of_heat": 2.0}, {"branch": 3, "at": "q = (0, 1/11, 1/3)", "equivalent_wavevectors": 6, "frequency_cm-1": 22, "speed_km_per_s": 2.8, "lifetime_ps": 12, "percent_of_heat": 1.8}, {"branch": 1, "at": "q = (0, 1/11, 1/3)", "equivalent_wavevectors": 6, "frequency_cm-1": 13, "speed_km_per_s": 1.8, "lifetime_ps": 25, "percent_of_heat": 1.7}, {"branch": 1, "at": "q = (1/11, 0, 0)", "equivalent_wavevectors": 6, "frequency_cm-1": 7, "speed_km_per_s": 1.3, "lifetime_ps": 44, "percent_of_heat": 1.4}, {"branch": 1, "at": "q = (1/11, 0, 1/3)", "equivalent_wavevectors": 6, "frequency_cm-1": 13, "speed_km_per_s": 1.9, "lifetime_ps": 20, "percent_of_heat": 1.4}, {"branch": 2, "at": "q = (0, 1/11, 1/3)", "equivalent_wavevectors": 6, "frequency_cm-1": 14, "speed_km_per_s": 1.7, "lifetime_ps": 21, "percent_of_heat": 1.3}], "heat_capacity_weighted_anharmonic_linewidth_percent_of_frequency": 5.4, "cubic_forces_at_classical_thermal_displacements_percent_of_harmonic": 23, "four_phonon_percent_of_heat_carrying_phonons_scattering": 21, "tunnelling_percent_of_conductivity": 19}, "structure": {"cell": {"a": 6.774, "c": 17.203}, "sites": [["Na", "6c", 0, 0, 0.3241], ["Hf", "3a", 0, 0, 0], ["Cl", "18f", -0.0168, 0.2889, 0.9182]], "relaxed_in": "r²SCAN+rVV10", "starting_structure": "a calculated one, made by putting other elements into a structure from the Materials Project or the Crystallography Open Database and relaxing it with the learned potential PET-OMat"}, "ground_state": {"method": "r²SCAN+rVV10", "program": "dft", "energy_above_hull_meV_per_atom": 8, "magnetic_order": "none"}, "notes_on_the_results": {"notes": ["The conductivity would be 26% higher without four-phonon scattering, and 1% lower in the relaxation-time approximation.", "Our own correction for the longest sound waves, which phono3py's mesh samples poorly, gives 7% of the conductivity.", "The grains' walls are taken to scatter every phonon. The conductivity in grains includes 0.20 W/(m K) of tunnelling, which was calculated again with the walls' scattering added to the modes' widths. The values by axis within one grain include tunnelling.", "Tunnelling isn't calculated again for the mean values without four-phonon scattering and with one isotope of each element, but is held at 0.20 W/(m K).", "By the fitted force constants, the lowest optical mode at Γ is 43 cm⁻¹, with 60% of its kinetic energy on Cl and 40% on Na; and the lowest mode of the waves that double the cell, at q = (0, 0, 3/2), is 26 cm⁻¹, moving the atoms mostly perpendicular to c, with 46% of its kinetic energy on Cl, 43% on Hf and 11% on Na. Under 40 cm⁻¹ the fit can be off by tens of cm⁻¹, and can hide a weak instability. A mode can be low because its atoms are heavy, so these shares needn't show which atom is held most loosely.", "At 300 K its phonons are strongly damped. Heat then also shifts their frequencies, which is left out, and can change the value by a third or more.", "A separate calculation of its harmonic spectrum, by frozen waves, found no imaginary mode at its own wavevectors.", "The remaining notes are on the crystal's structure and ground state.", "The crystal lies 8 meV per atom above another structure of this formula, one from OQMD in space group P2_1/c."]}, "run_times": {"this_property": ["Drawing of randomly displaced supercells: 1 s on 4 vCPUs (Intel Xeon).", "r²SCAN+rVV10 single point, 112 runs: from 9 s (27 atoms, 4 k-points) to 32 s (36 atoms, 4 k-points) on 4 vCPUs, summing to 32 min.", "r²SCAN+rVV10 single point, 50 runs (45 atoms): from 5 s to 16 s (both of those: 4 k-points) on 16 vCPUs, summing to 6.1 min.", "r²SCAN DFPT permittivity and Born charges with their ground state (9 atoms, 50 k-points, further k-points of its own for the field's response): 9 s on 16 vCPUs (AMD EPYC).", "phono3py and FourPhonon, phonon Boltzmann transport with three-phonon scattering and randomly sampled four-phonon processes, after a fit of force constants to given forces (9 atoms, 1,089 three-phonon q-points): 3.3 min on 16 vCPUs (AMD EPYC).", "Together these used 4.6 vCPU-hours."]}}